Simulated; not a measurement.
{"material": "Ge/Si on Si₀.₅Ge₀.₅(001)", "family": "junctions of silicon, germanium and tin", "design": {"substrate": "Si0.5Ge0.5", "face": "001", "first": "Ge", "second": "Si"}, "junction": "Ge/Si on Si₀.₅Ge₀.₅(001)", "substrate": "Si0.5Ge0.5", "face": "001", "method": "VASP. Each layer is strained to the substrate's lattice and relaxed in r²SCAN+rVV10. Its band edges are HSE06's, plus the shift that spin–orbit coupling gives the valence edge in r²SCAN. A superlattice of the two, relaxed in r²SCAN, lines them up. An alloy's conduction edge is the centre of its lowest unfolded valley.", "check_against_measurements": {"summary": "Against 19 measured junctions on (001), the barrier for holes missed by 0.10 eV on average, which passed narrowly. Most were measured by only one laboratory each, 17 have pure silicon as one side, and only three differ in tin, by up to 10%. The four barriers for electrons all join silicon to alloys with at most 35% germanium, so those in germanium-rich or tin alloys are unchecked, as are junctions of germanium with its tin alloys, the (110) face and the gaps.", "properties": {"barrier for holes": {"bar": "met", "least_change_taken_as_resolved": "0.2 eV"}, "barrier for electrons": {"bar": "missed, with only four measured junctions against the six needed, though those were 0.05 eV off on average", "least_change_taken_as_resolved": "0.2 eV"}}}, "limits": "The atoms are at rest and the interfaces abrupt. Each layer is taken as coherent and uniform, whether or not it could be grown so. This method's gaps are mostly too small, by up to about 0.3 eV in cubic III–V compounds, 0.5 in cubic II–VI ones and 0.9 in ZnO, so it can close a narrow gap that is really open.", "definition": "A barrier is the step in energy that a carrier meets in passing from the first layer into the second, as the mean of the superlattice's two interfaces. For electrons it is the second layer's conduction edge less the first's, and for holes the first layer's valence edge less the second's.", "barriers_eV": {"HSE06": {"electrons": -0.674, "holes": 0.69}, "HSE06 with spin–orbit coupling": {"electrons": -0.674, "holes": 0.785}}, "alignment_as_calculated": "of type II, with electrons in the second layer and holes in the first, whose edges lie 0.01 eV apart (within the method's error of touching)", "first_layer": {"material": "Ge", "cell": "four atoms", "unstrained_a_by_Vegards_law_A": 5.65, "mean_strain_in_plane_percent": -1.93, "strain_along_growth_axis_percent": 1.45, "mean_tensile_stress_in_plane_GPa": -3.0, "mean_bond_lengths_A": {"Ge–Ge": 2.427}, "band_gap_eV": {"HSE06": 0.778, "HSE06 with spin–orbit coupling": 0.681}, "HSE06_valleys_above_conduction_edge_eV": {"L": [0.0, 0.0, 0.0, 0.0], "Δ": [0.03, 0.03, 0.36], "X": [0.25, 0.25, 0.54], "Γ": [0.27]}, "r2SCAN_splitting_of_top_two_valence_bands_eV": 0.123, "structure_before_relaxing": {"cell_A": [[3.918, 0.0, 0.0], [0.0, 3.918, 0.0], [0.0, 0.0, 5.754]], "symbols": ["Ge", "Ge", "Ge", "Ge"], "positions_A": [[0.0, 0.0, 0.719], [1.959, 0.0, 2.158], [1.959, 1.959, 3.597], [0.0, 1.959, 5.035]]}, "structure_after_relaxing": {"cell_A": [[3.918, 0.0, 0.0], [0.0, 3.918, 0.0], [0.0, 0.0, 5.732]], "symbols": ["Ge", "Ge", "Ge", "Ge"], "positions_A": [[0.0, -0.0, 0.716], [1.959, 0.0, 2.149], [1.959, 1.959, 3.582], [-0.0, 1.959, 5.015]]}}, "second_layer": {"material": "Si", "cell": "four atoms", "unstrained_a_by_Vegards_law_A": 5.432, "mean_strain_in_plane_percent": 2.01, "strain_along_growth_axis_percent": -1.54, "mean_tensile_stress_in_plane_GPa": 3.5, "mean_bond_lengths_A": {"Si–Si": 2.372}, "band_gap_eV": {"HSE06": 0.794, "HSE06 with spin–orbit coupling": 0.793}, "HSE06_valleys_above_conduction_edge_eV": {"Δ": [0.33, 0.33, -0.0], "X": [0.47, 0.47, 0.18], "L": [1.13, 1.13, 1.13, 1.13], "Γ": [2.26]}, "r2SCAN_splitting_of_top_two_valence_bands_eV": 0.239, "structure_before_relaxing": {"cell_A": [[3.918, 0.0, 0.0], [0.0, 3.918, 0.0], [0.0, 0.0, 5.332]], "symbols": ["Si", "Si", "Si", "Si"], "positions_A": [[0.0, 0.0, 0.666], [1.959, 0.0, 1.999], [1.959, 1.959, 3.332], [0.0, 1.959, 4.665]]}, "structure_after_relaxing": {"cell_A": [[3.918, 0.0, 0.0], [0.0, 3.918, 0.0], [0.0, 0.0, 5.348]], "symbols": ["Si", "Si", "Si", "Si"], "positions_A": [[-0.0, 0.0, 0.669], [1.959, -0.0, 2.006], [1.959, 1.959, 3.343], [0.0, 1.959, 4.68]]}}, "superlattice_before_relaxing": {"cell_A": [[3.918, 0.0, 0.0], [0.0, 3.918, 0.0], [0.0, 0.0, 33.241]], "symbols": ["Ge", "Ge", "Ge", "Ge", "Ge", "Ge", "Ge", "Ge", "Ge", "Ge", "Ge", "Ge", "Si", "Si", "Si", "Si", "Si", "Si", "Si", "Si", "Si", "Si", "Si", "Si"], "positions_A": [[0.0, 0.0, 0.716], [1.959, 0.0, 2.149], [1.959, 1.959, 3.582], [0.0, 1.959, 5.015], [0.0, 0.0, 6.448], [1.959, 0.0, 7.881], [1.959, 1.959, 9.314], [0.0, 1.959, 10.747], [0.0, 0.0, 12.18], [1.959, 0.0, 13.613], [1.959, 1.959, 15.046], [0.0, 1.959, 16.479], [0.0, 0.0, 17.864], [1.959, 0.0, 19.202], [1.959, 1.959, 20.539], [0.0, 1.959, 21.876], [0.0, 0.0, 23.213], [1.959, 0.0, 24.55], [1.959, 1.959, 25.887], [0.0, 1.959, 27.224], [0.0, 0.0, 28.561], [1.959, 0.0, 29.898], [1.959, 1.959, 31.235], [0.0, 1.959, 32.572]]}, "superlattice_after_relaxing": {"cell_A": [[3.918, 0.0, 0.0], [0.0, 3.918, 0.0], [0.0, 0.0, 33.241]], "symbols": ["Ge", "Ge", "Ge", "Ge", "Ge", "Ge", "Ge", "Ge", "Ge", "Ge", "Ge", "Ge", "Si", "Si", "Si", "Si", "Si", "Si", "Si", "Si", "Si", "Si", "Si", "Si"], "positions_A": [[0.0, 0.0, 0.699], [1.959, 0.0, 2.14], [1.959, 1.959, 3.574], [0.0, 1.959, 5.009], [-0.0, 0.0, 6.445], [1.959, 0.0, 7.88], [1.959, 1.959, 9.316], [0.0, 1.959, 10.751], [-0.0, -0.0, 12.187], [1.959, -0.0, 13.622], [1.959, 1.959, 15.056], [-0.0, 1.959, 16.497], [-0.0, -0.0, 17.877], [1.959, -0.0, 19.206], [1.959, 1.959, 20.542], [-0.0, 1.959, 21.878], [-0.0, -0.0, 23.214], [1.959, -0.0, 24.55], [1.959, 1.959, 25.887], [0.0, 1.959, 27.223], [0.0, 0.0, 28.559], [1.959, 0.0, 29.895], [1.959, 1.959, 31.231], [0.0, 1.959, 32.56]]}, "run_times": ["r²SCAN+rVV10 relaxation of a strained layer in VASP, 2 runs (4 atoms): 91 to 169 s each on 16 vCPUs (AMD EPYC, Intel Xeon).", "r²SCAN and HSE06 levels of a strained layer in VASP, 2 runs (4 atoms): 33 to 235 s each on 16 vCPUs (AMD EPYC).", "r²SCAN levels of a strained layer, without and with spin–orbit coupling, in VASP, 2 runs (4 atoms): 32 to 37 s each on 16 vCPUs (AMD EPYC).", "r²SCAN relaxation of the superlattice in VASP (24 atoms): 220 s on 16 vCPUs (Intel Xeon)."]}